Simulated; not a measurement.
{"step": "Ti(CH3CH(CH3)OH)(CH3CH(CH3)O)(NH2)* → Ti(CH3CH(CH3)O)(NH2)* + CH3CH(CH3)OH*", "face": "TiN(100)", "about": "Part of a network of reactions for the thermal atomic layer deposition of TiN on itself. The slab was cut from the crystal at rev-vdW-DF2's lattice (a = 4.230 Å), and is 6.4 Å thick, with its lowest 50% of atoms held and N and Ti outermost. In rev-vdW-DF2 it had the lowest surface energy of 6 endings with the film's own formula, of 6 low-index faces that aren't polar, each in its smallest cell. In rev-vdW-DF2's tests of this slab with Cl, CO and an adatom, a finer k-mesh than the energies' moved an energy of adsorption by up to 0.03 eV (1.4%), a wider cell (where the site was the same) by 0.010 eV (0.5%), and more held layers by 0.12 eV (6.2%), where the percentages are of those energies' mean size. Its low work function can bring the program's warning of density in the vacuum, but 7.5 Å more vacuum moved the energies of NH₃, NH₂ and Br by under 0.001 eV (0.1% of their binding). Vibrations are taken on a rigid slab, so by the reduced mass the stretch of a bond to one of its N, other than H's, can be a quarter or more too low.", "method": "Plane-wave PAW DFT in our DFT code. rev-vdW-DF2 made the structures and vibrations, from starts that learned potentials proposed, and r²SCAN+rVV10, optB88-vdW and RPBE are single points on those structures. optB88-vdW is close kin to rev-vdW-DF2, so their agreement shows little, and RPBE has no dispersion, so it binds large fragments too weakly. A star marks what is adsorbed. Each fragment is alone in its cell on a clean face, where a film that grows is crowded and rough. Energies are electronic, with no zero-point energy unless they say so. The slab is Ti60N60, with its lowest 60 atoms held, in a cell of 1.34 nm² by 25 Å, with a dipole correction. Its k-mesh is 2×2 shifted for structures and 2×2 shifted for energies, which are extrapolated from a Gaussian smearing of 0.2 eV. Each energy had a search for lower electronic states. rev-vdW-DF2's also tested for a magnet, and the other methods have spin only where it found one. Wavenumbers are with the slab held still, so by the reduced mass the stretch of a bond to one of its atoms is too low, by up to about half where that atom is much the lighter. Reactants and products are each at their lowest found, and apart, from runs that aren't among those timed here. Atoms count as bonded within 1.22 times the sum of their covalent radii plus 0.1 Å, and hollows of different stacking aren't told apart.", "search": "The learned potential PET-MAD began 18 scans and 40 guesses with the bonds half made, and refined the lowest, which it also tried at 24 other places. Another learned potential climbed from 32 copies of the lowest tops. DFT tried 3 of the lowest paths, and a lower one may exist. Moves between sites and conformers are taken to be faster than the step. One calculator jumped between all these structures, which is the likely cause of any warning on its trajectory's energy.", "known_errors": ["Against 15 barriers of small molecules on Ru, Rh, Ir and NiAl, derived from measurements (three are those of functionals that match molecular beams, one of them RPBE), the mean absolute error was 0.41 eV (46% of the mean size) in rev-vdW-DF2, 0.50 (55%) in r²SCAN+rVV10, 0.35 (39%) in optB88-vdW and 0.16 (18%) in RPBE. On average rev-vdW-DF2 put the 7 from the gas 0.56 eV (77%) too low, the 5 splittings on the surface 0.29 eV (31%) too low and the 3 recombinations 0.28 eV (22%) too high. In rev-vdW-DF2, 29 differences between them of over 0.2 eV (0.87 on average) were 58% off, and 86% had the right sign. So rev-vdW-DF2 missed our pass mark (0.2 eV and 25%, with differences under 50% off and 85% right in sign). RPBE met it. Trends between faces are barely tested. No measured case had a halogen, a precursor or a large ligand, or was on Mo or a silicide.", "In all 26 whole reactions that were checked against tabulated enthalpies (of metal halides, carbonyls and RuO₄), all four methods put the way from the gaseous precursor to the film too far uphill, by a mean 1.6 to 1.9 eV a molecule (47% to 57% of the mean size). Their spread doesn't show this error, and how it's shared among the steps is unknown.", "A random 162 steps were searched again on PET-MAD alone, about three times as hard and from another seed. In rev-vdW-DF2 its top was over 0.1 eV lower (about 14% of a typical barrier) in 24, and that much higher in 11. Only 10 of the lower ones were converged saddles that lead to the products, and those were at most 0.5 eV lower.", "As a test of the program alone, VASP made r²SCAN+rVV10 single points on the same structures for 1099 steps of smaller fragments without spin. Its barriers differed from our DFT code's by a mean 0.004 eV (0.6% of their mean size), and by at most 0.03."], "outcome": "The top is a saddle that was converged on DFT's forces, with a negative curvature along its mode. DFT relaxations from its two sides gave the structures before and after it. Those could stop at 0.05 eV/Å, so either may be a shelf and no true minimum.", "top_above_the_reactants_eV": {"rev-vdW-DF2": 0.33, "r²SCAN+rVV10": 0.35, "optB88-vdW": 0.32, "RPBE": 0.43, "range": "0.11 eV, 31% of their mean size (0.03 eV without RPBE)"}, "reaction_energy_eV": {"rev-vdW-DF2": 0.06, "r²SCAN+rVV10": 0.05, "optB88-vdW": 0.07, "RPBE": 0.07, "range": "0.02 eV, of values near zero (0.02 eV without RPBE)", "signs": "agree"}, "rates": {"about": "By transition-state theory, at kT/h over the highest in free energy of the top and the two sides, with no tunnelling, diffusion or count of equivalent paths. Where two fragments meet, a constant is per site, and is to be multiplied by both coverages. The adsorbate's atoms vibrate harmonically on a rigid slab, with imaginary modes and those under 50 cm⁻¹ raised to that, which understates the entropy of what is loosely bound.", "°C": [200, 300, 400], "forward": {"rev-vdW-DF2_zero_point_change_to_the_top_eV": -0.03, "rev-vdW-DF2_prefactor_over_the_top_at_300_°C_per_s": "1.0e+13", "log10_rate_constant_per_s": {"rev-vdW-DF2": [9.8, 10.3, 10.8], "r²SCAN+rVV10": [9.6, 10.2, 10.6], "optB88-vdW": [9.9, 10.4, 10.8], "RPBE": [8.7, 9.5, 10.0], "range": [1.2, 0.9, 0.8], "range_without_RPBE": [0.3, 0.2, 0.2]}}, "backward": {"rev-vdW-DF2_zero_point_change_to_the_top_eV": -0.02, "rev-vdW-DF2_prefactor_over_the_top_at_300_°C_per_s": "3.6e+12", "log10_rate_constant_per_s": {"rev-vdW-DF2": [9.9, 10.4, 10.7], "r²SCAN+rVV10": [9.6, 10.1, 10.5], "optB88-vdW": [10.1, 10.6, 10.9], "RPBE": [8.9, 9.6, 10.0], "range": [1.2, 1.0, 0.9], "range_without_RPBE": [0.5, 0.5, 0.4]}}}, "in_rev-vdW-DF2": {"apart": {"Ti(CH3CH(CH3)OH)(CH3CH(CH3)O)(NH2)*": "Ti to 1 N and 4 Ti; O to 1 Ti; N to 1 Ti", "Ti(CH3CH(CH3)O)(NH2)*": "Ti to 1 N and 4 Ti; O to 1 Ti; N to 1 Ti", "CH3CH(CH3)OH*": "O to 1 Ti"}, "along_the_path": {"before": {"eV_against_the_top_on_the_structures_mesh": -0.28, "parting_Ti1–O12_Å": 2.26, "bonded": "Ti to 1 N and 4 Ti; O to 1 Ti; N to 1 Ti"}, "top": {"eV_against_the_top_on_the_structures_mesh": 0.0, "parting_Ti1–O12_Å": 2.92, "bonded": "Ti to 1 N and 4 Ti; O to 1 Ti; N to 1 Ti"}, "after": {"eV_against_the_top_on_the_structures_mesh": -0.02, "parting_Ti1–O12_Å": 3.14, "bonded": "Ti to 1 N and 4 Ti; O to 1 Ti; N to 1 Ti"}}, "at_the_top": {"bonds_to_the_slab_Å": {"Ti1–N(s)": [1.87], "Ti1–Ti(s)": [2.87, 2.89, 2.92, 2.96], "O24–Ti(s)": [2.21], "N25–Ti(s)": [2.25]}, "own_bonds_Å": {"C2–C6": 1.52, "C6–C8": 1.52, "C6–O12": 1.45, "C14–C18": 1.52, "C18–C20": 1.52, "Ti1–O24": 1.93, "C18–O24": 1.43, "Ti1–N25": 2.03}, "bader_charge_e": -0.0, "bader_charges_e": {"Ti1": 1.41, "C2": 0.02, "C6": 0.48, "C8": -0.01, "O12": -1.12, "C14": 0.02, "C18": 0.53, "C20": 0.01, "O24": -1.19, "N25": -1.3}, "work_function_eV": {"clean": 3.18, "with_it": 2.62}, "d_band_centre_of_the_bonded_atoms_when_clean_eV": 0.79, "largest_move_of_a_slab_atom_Å": 0.16, "wavenumbers_cm-1": "65i 35 40 55 60 69 72 82 100 106 140 146 151 186 232 243 270 279 296 315 356 360 404 419 459 471 482 517 558 586 590 607 796 828 891 904 908 910 917 953 1067 1106 1115 1116 1145 1147 1289 1293 1304 1309 1334 1336 1352 1360 1374 1420 1427 1430 1436 1437 1445 1451 1455 1466 2827 2893 2913 2920 2931 2934 2976 2982 2999 3001 3004 3006 3008 3022 3228 3347 3445", "structure_Å": "Ti1 0.00 0.00 1.84; C2 2.17 3.62 4.55; H3 1.75 4.18 5.41; H4 2.84 4.30 4.00; H5 2.76 2.78 4.94; C6 1.06 3.13 3.63; H7 0.40 2.44 4.19; C8 0.23 4.26 3.05; H9 0.88 4.97 2.50; H10 -0.28 4.83 3.85; H11 -0.54 3.86 2.37; O12 1.63 2.30 2.58; H13 2.06 2.91 1.92; C14 -3.15 2.29 3.47; H15 -2.32 2.78 4.01; H16 -3.40 2.89 2.58; H17 -4.03 2.27 4.13; C18 -2.76 0.87 3.06; H19 -3.62 0.40 2.54; C20 -2.39 0.01 4.26; H21 -3.23 -0.08 4.97; H22 -2.11 -1.01 3.93; H23 -1.53 0.45 4.80; O24 -1.67 0.91 2.15; N25 1.69 -1.06 2.22; H26 2.50 -0.56 2.62; H27 1.67 -2.00 2.62; Ti(s) 1.90 -1.20 -0.03; Ti(s) -1.12 -1.96 -0.08; Ti(s) -1.88 1.07 -0.05; Ti(s) 1.13 1.82 -0.10; N(s) 0.00 -0.06 -0.03"}}, "notes": ["Whatever has over nine atoms other than H is in a wider cell than the rest. Each energy is taken against its own cell's clean slab."], "run_times": ["a search for a fragment's poses with the learned potential PET-MAD (147 atoms): 1,199 s on 16 vCPUs (AMD EPYC).", "a search for a step's saddles with the learned potential PET-MAD (147 atoms): 2,333 s on 16 vCPUs (AMD EPYC).", "rev-vdW-DF2 search for a saddle and its ends in our DFT code, with the learned potential PET-MAD choosing the steps, 2 runs (147 atoms): 835 to 1,476 s each on 16 vCPUs (AMD EPYC, Intel Xeon).", "rev-vdW-DF2 relaxation of a slab in our DFT code (120 atoms): 53 s on 16 vCPUs (AMD EPYC).", "rev-vdW-DF2 single point on a slab in our DFT code, with a search for lower electronic states, 3 runs (120 to 147 atoms): 85 to 949 s each on 16 vCPUs (AMD EPYC, Intel Xeon).", "r²SCAN+rVV10 single point on a slab in our DFT code, with a search for lower electronic states, 2 runs (120 to 147 atoms): 297 to 314 s each on 16 vCPUs (Intel Xeon).", "optB88-vdW single point on a slab in our DFT code, with a search for lower electronic states, 2 runs (120 to 147 atoms): 63 to 84 s each on 16 vCPUs (AMD EPYC, Intel Xeon).", "RPBE single point on a slab in our DFT code, with a search for lower electronic states, 2 runs (120 to 147 atoms): 45 to 55 s each on 16 vCPUs (Intel Xeon).", "searches for saddles and their ends with a learned potential, and not DFT (147 atoms): 42 s on one shared H100.", "rev-vdW-DF2 force constants of an adsorbate by finite differences in our DFT code, 5 runs (147 atoms): 1,009 to 3,529 s each on 16 vCPUs (AMD EPYC, Intel Xeon)."]}